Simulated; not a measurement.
{"formula": "TaNb2O7F", "space_group": "Cmmm", "property": "dielectric response", "method": {"name": "r²SCAN perturbation theory, at 0 K", "program": "dft", "known_error": "In our tests against measurements, in r²SCAN, electronic permittivities over 5, in transition metals' compounds, were typically 16% too high (12 crystals)."}, "notes": ["The indices and the reflectance, at normal incidence, hold well below the gap and above the vibrations, and the polarisability is by Clausius and Mossotti's relation. A single permittivity is a mean over directions, and the single index and the reflectance follow from the mean electronic permittivity. The principal indices are listed lowest first, and the birefringence is their spread.", "Tensors have x along a and y in the plane of a and b, and a Born tensor is that of the atom at its site's listed position, with a row for each direction of the field. An element's sites are numbered in the structure's order.", "The listed frequencies are harmonic, at Γ and transverse, with each degenerate set given once, and a negative one is imaginary. Stability away from Γ wasn't calculated.", "The values leave out spin–orbit coupling.", "The remaining notes are on the crystal's structure and ground state.", "The gap in r²SCAN is typically 20 to 30% too narrow, by our tests."], "values": {"static_permittivity": null, "electronic_permittivity": 5.73, "ionic_permittivity": null, "refractive_index": 2.39, "principal_refractive_indices": [2.189, 2.233, 2.721], "birefringence": 0.532, "reflectance_below_the_gap": 0.169, "electronic_polarisability_Å3_per_formula_unit": 19.4, "static_permittivity_tensor": null, "electronic_permittivity_tensor": [[4.99, 0, 0], [0, 4.79, 0], [0, 0, 7.41]], "born_charges_e": [{"site": "Ta", "mean": 8.27, "tensor": [[5.49, 0, 0], [0, 9.43, 0], [0, 0, 9.9]]}, {"site": "Nb", "mean": 7.87, "tensor": [[7.25, 0, 0], [0, 5.33, 0], [0, 0, 11.03]]}, {"site": "O1", "mean": -3.43, "tensor": [[-1.09, 0, 0], [0, -1.51, 0], [0, 0, -7.69]]}, {"site": "O2", "mean": -3.73, "tensor": [[-1.31, 0, 0], [0, -1.02, 0], [0, 0, -8.85]]}, {"site": "O3", "mean": -2.85, "tensor": [[-3.84, -0.84, 0], [-0.67, -3.28, 0], [0, 0, -1.42]]}, {"site": "F", "mean": -1.75, "tensor": [[-0.91, 0, 0], [0, -3.42, 0], [0, 0, -0.9]]}], "infrared_active_frequencies_cm-1": [-227, -54, -49, 141, 153, 186, 204, 225, 260, 296, 364, 409, 441, 492, 501, 548, 730], "permittivity_that_each_adds": null, "other_optical_frequencies_cm-1": [-163, 215, 219, 274, 293, 294, 301, 325, 337, 454, 537, 696, 879], "highest_polar_longitudinal_frequency_cm-1": 958}, "structure": {"cell": {"a": 6.454, "b": 10.718, "c": 3.841}, "sites": [["Ta", "2a", 0, 0, 0], ["Nb", "4i", 0, 0.3018, 0], ["O", "2d", 0, 0, 0.5], ["O", "4j", 0, 0.315, 0.5], ["O", "8p", 0.1911, 0.1461, 0], ["F", "2b", 0.5, 0, 0]], "relaxed_in": "r²SCAN", "starting_structure": "a calculated one, made by putting other elements into a structure from the Materials Project or the Crystallography Open Database and relaxing it with the learned potential PET-OMat"}, "ground_state": {"method": "r²SCAN", "program": "dft", "energy_above_hull_meV_per_atom": 9, "magnetic_order": "none"}, "notes_on_the_results": {"notes": ["The static permittivity is too unsure to count as a result. A vibration at Γ is imaginary, at 227i cm⁻¹, so in r²SCAN the crystal would distort, unless zero-point motion or heat holds it. The ions' response holds only at a minimum. Moving the atoms along the vibration at 227i cm⁻¹ would lower the space group to Cmm2. From the electrons and the real vibrations alone, the static permittivity would be 42.0 along a, 46.4 along b and 15.5 along c, with a mean of 34.6. That leaves out a polar vibration that came out imaginary or at zero, so a real crystal's value may be far higher for a field along that vibration's dipole.", "The lowest optical vibration's kinetic energy is 56% O and 38% Nb, and the highest one's 100% O.", "By site, the lowest vibration's kinetic energy is 38% Nb, 34% O2 and 20% O3.", "The structure's symmetry forbids piezoelectricity."]}, "run_times": {"this_property": ["r²SCAN DFPT Γ-point phonons, permittivity and Born charges with their ground state (11 atoms, 120 k-points, further k-points of its own for the field's response): 23 s on 16 vCPUs (AMD EPYC)."]}}